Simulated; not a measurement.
{"formula": "Na2CuP2O7", "space_group": "C2/c", "property": "magnetic ground state among collinear orders", "method": {"name": "r²SCAN+U (U = 3 eV on Cu)", "program": "dft", "known_error": "It can choose the wrong order, or give one to a crystal that really has none, and on three antiferromagnets of divalent Cu in our tests, r²SCAN with a U made the strongest coupling 1.3 to 1.9 times the measured one. Its competing phases and elements may have used one too. Put on one zero, their energies agreed within 0.13 meV per atom in nine of ten, but about one magnetic run in fifty ended in another state."}, "notes": ["The moments are spins alone, and a site's is that within a sphere whose radius is about 0.4 of its atom's shortest bond.", "A label such as O2 counts that element's sites, in the structure's order.", "In our tests on ten oxides and oxychlorides of divalent Cu, the gap in r²SCAN with a U missed measured ones by 0.4 eV on average, and was from 1.0 too narrow to 0.4 too wide."], "caution": "Some of these results are doubtful; see the notes after them.", "structure": {"cell": {"a": 14.602, "b": 5.741, "c": 8.003, "beta": 114.71}, "sites": [["Na", "8f", 0.2293, 0.1394, 0.2984], ["Cu", "4a", 0, 0, 0], ["P", "8f", 0.1053, 0.3424, 0.8446], ["O", "4e", 0, 0.5174, 0.25], ["O", "8f", 0.1017, 0.2166, 0.0102], ["O", "8f", 0.1086, 0.1684, 0.7006], ["O", "8f", 0.1892, 0.4838, 0.3984]], "relaxed_in": "r²SCAN+U (U = 3 eV on Cu)", "starting_structure": "a measured one from the Crystallography Open Database"}, "values": {"magnetic_order": "antiferromagnetic", "kind_of_order_is_decided_in_this_method": true, "net_moment_μB_per_formula_unit": 0.0, "site_moments_μB": {"Cu": [0.73, -0.73], "O2": [0.05, -0.05], "O3": [0.05, -0.05]}, "list_of_orders": [{"order": "spins opposed in all of the Cu–Cu pairs at 4.00 Å, none at 5.74 Å and none at 7.29 Å", "energy_meV_per_magnetic_atom": -2.3}, {"order": "the ground state's order (spins opposed in all of the Cu–Cu pairs at 4.00 Å, none at 5.74 Å and all at 7.29 Å)", "energy_meV_per_magnetic_atom": -2.3}, {"order": "spins opposed in all of the Cu–Cu pairs at 4.00 Å, all at 5.74 Å and half at 7.29 Å", "energy_meV_per_magnetic_atom": -2.3}, {"order": "spins opposed in half of the Cu–Cu pairs at 4.00 Å, none at 5.74 Å and half at 7.29 Å", "energy_meV_per_magnetic_atom": -1.2}, {"order": "parallel spins", "energy_meV_per_magnetic_atom": 0}]}, "ground_state": {"method": "r²SCAN+U", "program": "dft", "energy_above_hull_meV_per_atom": 0}, "notes_on_the_results": {"notes": ["By their coarse meshes of k-points, the list's energies can be several meV off.", "Spins are opposed in all of the Cu–Cu pairs at 4.00 Å and in none at 5.74 Å. The spins form alternating (001) layers, 3.6 Å apart.", "This is the lowest state found from nine collinear starts. The list's distances and energies, per Cu, are from rougher runs with fewer k-points, on the structure relaxed from parallel spins. With the full k-points, and relaxed only where that promised a gain, this state lies 2.3 meV per Cu below parallel spins. Relaxing this order promised next to no gain, so its structure is the one to which the parallel start relaxed. In rougher runs, whose k-points may differ, another magnetic order has nearly the lowest one's energy, and a gap in r²SCAN+U that is about 0.3 eV narrower. The list leaves out further states, from −1.1 up.", "The electrons with a U may settle in several states, and this is the lowest that a search found in this cell."]}}